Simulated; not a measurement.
{"formula": "Zr6CoPd", "space_group": "I4/mmm", "property": "Bader charges", "method": {"name": "r²SCAN, with Bader's analysis of an all-electron density by linearised augmented plane waves (LAPW), on the structure that was relaxed by PAW", "program": "The DFT code, after a first analysis in the DFT code", "known_error": "LAPW is used since a first analysis by PAW showed a very flat density between the atoms. There a small change of the density can create, remove or multiply the electrons outside the atoms, and the DFT code warns that even a small error or strain can change an atom's charge by over 1 e. We give no figure for LAPW's own error, and these values are for one functional, one volume and one k-mesh, and for its default basis. A larger basis can still change or remove a faint maximum."}, "notes": ["Sites are numbered by element in the order of the structure's list, and are given only where an element's atoms differ by 0.05 e or more.", "A Bader charge is not an oxidation state: in a salt it's usually smaller, and in an alloy it also counts how the atoms share the space.", "Our own script averages the atoms' charges, and gives any maximum of the density on a bond between two like atoms of a non-metal or metalloid to those atoms.", "Electrons between the atoms, as in an electride, count as an atom's unless the density has a maximum there.", "The remaining notes are on the crystal's structure and ground state.", "r²SCAN puts the magnetic metals Cr, Fe and Co too low in energy beside many of their compounds, so one that has been made can seem unstable, most of all where that element is among its competing phases.", "r²SCAN can give a metal moments that are too large, or that the real one lacks, and can choose the wrong order."], "structure": {"cell": {"a": 4.612, "c": 15.321}, "sites": [["Zr", "4e", 0, 0, 0.2483], ["Zr", "8g", 0, 0.5, 0.1092], ["Co", "2a", 0, 0, 0], ["Pd", "2b", 0, 0, 0.5]], "relaxed_in": "r²SCAN", "starting_structure": "a calculated one from the Alexandria database"}, "values": {"mean_charges_e": {"Zr": 0.49, "Co": -1.2, "Pd": -1.71}, "charges_of_unlike_sites_e": {"Zr1": 0.18, "Zr2": 0.64}, "mean_basin_volumes_Å3": {"Zr": 20.0, "Co": 19.7, "Pd": 23.4}}, "ground_state": {"method": "r²SCAN", "program": "dft", "energy_above_hull_meV_per_atom": 50, "magnetic_order": "ferromagnetic"}, "notes_on_the_results": {"notes": ["LAPW finds no maxima of the density that belong to no atom, but a small change of the density could create some.", "A run by PAW on the same build, with a cutoff of 700 eV, has no electrons outside the atoms, and the same charges within 0.01 e.", "The LAPW run was spin-polarised, and its cell of 8 atoms ended with an absolute magnetisation of 2.51 μB, for the first analysis's 2.49."]}, "run_times": {"this_property": ["r²SCAN single point with Bader charges (8 atoms, 576 k-points, spin-polarised): 1.8 min on 4 vCPUs (AMD EPYC).", "r²SCAN all-electron LAPW single point with Bader charges (8 atoms, 576 k-points, spin-polarised): 3.5 min on 4 vCPUs (Intel Xeon).", "r²SCAN single point with Bader charges (8 atoms, 576 k-points, spin-polarised, 700 eV cutoff): 2.4 min on 4 vCPUs (Intel Xeon).", "Together these used 30 vCPU-minutes."]}}